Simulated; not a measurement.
{"formula": "IrTe6Br3", "space_group": "R-3c", "property": "point defect", "of": {"defect": "interstitial H"}, "method": {"name": "r²SCAN+rVV10 supercell at one k-point, searched from several starting structures in PBEsol, corrected for its size, and set against HSE06's band edges", "program": "VASP 6.6.1, with our DFT code for the band edges and the permittivity, and pydefect 0.10.1 for the correction", "known_error": "Hydrogen's levels were 0.07 eV from measured ones on average in eight semiconductors; formation energies were 0.5 eV off for Schottky and Frenkel pairs, nearly all in halides, and a like calculation of neutral oxygen vacancies was 0.8 eV off."}, "notes": ["Charges from +1 to −1 were calculated, in a supercell of 60 atoms whose images lie 9.8 Å apart. There, at one mean-value k-point, away from Γ, VASP relaxed twelve defect structures with PBEsol, and then, with r²SCAN+rVV10, the best at each charge that the defect held. A relaxation stops, often at its first step in the second functional, once it is predicted to gain under 4 meV more in the first or 8 meV in the second, and that gain is counted. One that runs out of steps may have up to 50 meV left. The size correction (after Kumagai and Oba) uses a static permittivity of 13 to 44 by axis.", "H₂ is taken as no richer than at 1000 K and 1 bar, and all else is at 0 K. Steam and hydrogen's other gaseous compounds are counted only as solids at 0 K, so in a crystal that hydrogen reduces easily the true formation energy is higher.", "Only its likeliest places were calculated, so a lower one may have been missed. Only the nearest neighbours are listed, so longer bonds may be left out.", "The remaining notes are on the crystal's structure and ground state.", "In our tests on compounds of Rh, Ir, Pd, Pt or Au with oxygen or a halogen, the gap in r²SCAN+rVV10 was typically 30 to 50% narrower than HSE06's, which may itself be too wide.", "With spin–orbit coupling a gap in r²SCAN+rVV10 is usually too narrow, so it needn't be nearer the real one than the gap without."], "caution": "Some of these results are doubtful; see the notes after them.", "structure": {"cell": {"a": 14.773, "c": 9.832}, "sites": [["Ir", "6a", 0, 0, 0.25], ["Te", "36f", 0.0746, 0.1715, 0.0951], ["Br", "18e", 0.7296, 0, 0.25]], "relaxed_in": "r²SCAN+rVV10", "starting_structure": "a calculated one from the Materials Project"}, "values": {"host_band_gap_eV": 1.67, "stable_charges": [1, -1], "further_charges_may_be_stable": true, "transition_levels": [{"charges": "+1/-1", "above_valence_band_eV": 1.3, "below_conduction_band_eV": 0.37}], "formation_energy_with_fermi_level_at_valence_band_top_eV": {"+1": 0.38, "-1": 2.97}, "formation_energy_with_fermi_level_in_mid_gap_eV": 1.21, "growth_for_these_energies": {"favours_the_defect": "most", "chemical_potentials_from_elements_at_0_K_eV": {"H": -0.71}, "in_equilibrium_with": ["H₂ gas at 1000 K and 1 bar"]}}, "ground_state": {"method": "r²SCAN+rVV10", "program": "our DFT code", "energy_above_hull_meV_per_atom": 0, "magnetic_order": "none"}, "notes_on_the_results": {"notes": ["Aligned by the mean electrostatic potential, HSE06's valence-band top lies 0.24 eV below r²SCAN+rVV10's, and its conduction-band bottom 0.16 eV above r²SCAN+rVV10's, whose gap is 1.27 eV with the supercell's settings. These values leave out spin–orbit coupling, which narrows the ground state's gap by 0.32 eV. Unless it is said below, a deep level stays put while those edges move, so its depth changes by that edge's shift.", "The level (+1/−1) takes more than one electron at once, but there the charge 0 lies 0.08 eV higher with its electron self-trapped (and its self-interaction taken out), so near that a negative U isn't shown.", "At a charge of +1, it has 2 Br at 1.67 to 1.71 Å. At a charge of −1, it has 1 Te at 1.74 Å, and 2 Br atoms have moved 0.7 to 0.8 Å off their sites.", "The following capture's numbers are only for information, and aren't settled, since one of its two states is never stable. At a charge of 0 the defect can capture a hole from the valence-band top, which frees 1.38 eV. The atoms then move, by 6.3 amu^½ Å in mass-weighted distance, and give 0.48 eV to phonons, so the emission peaks at 0.90 eV. Of that relaxation, 0.11 eV is the correction for the cell's size, mostly for the ions' polarisation beyond it. The motion and its forces are only those within the cell. By the forces that set off that motion, the phonons' mean energy is 28 meV, and so the Huang–Rhys factor is 17. That makes the band 0.27 eV wide at half its height in the cold, and 0.39 eV at 300 K. The two states' parabolas cross 0.42 eV up, which is the classical barrier to capture without light. Any error in HSE06's gap passes into these energies. This capture is at the level (+1/0), 1.38 eV above the valence-band top and 0.28 eV below the conduction-band bottom. That isn't among the levels above, since the state at a charge of 0 misses being stable by 0.08 eV where it comes nearest. In that state the electron traps itself. It is shared by two Te that were already bonded, and hold 30% and 27% of its orbital. Their bond lengthens from 2.82 to 3.10 Å. The first Te's bond to Ir, of 2.67 Å, hardly changes. Another bond of 1.71 Å, between one Br and one H, lengthens by 0.19 Å. Farther out, two Br at 3.99 to 6.36 Å move most, by 0.32 Å.", "With the Fermi level at the valence-band top, the formation energy is 1.76 eV at a charge of 0. By these runs that charge is never stable.", "The remaining notes are on the crystal's structure and ground state.", "The ground state's band edges weren't searched for again with spin–orbit coupling, so its gap with that may be too wide."]}, "run_times": {"this_property": ["Our DFT code, r²SCAN single point, 2 runs (20 atoms): 15 s (3×3×3 k-mesh) and 26 s (4×4×4 k-mesh) on 4 vCPUs (AMD EPYC).", "Our DFT code, r²SCAN single point with band energies, 2 runs (20 atoms, 3×3×3 k-mesh): 13 s (bands at 21 k-points) and 18 s (bands at 37 k-points) on 16 vCPUs (AMD EPYC).", "Our DFT code, r²SCAN single point with band energies (20 atoms, 28 k-points, bands at 4 k-points): 24 s on 4 vCPUs (AMD EPYC).", "Our DFT code, HSE06 single point with band energies (20 atoms, 3×3×3 k-mesh, bands at 2 k-points): 3.2 min on 16 vCPUs (AMD EPYC).", "Our DFT code, r²SCAN DFPT Γ-point phonons, permittivity and Born charges with their ground state (20 atoms, 54 k-points, further k-points of its own for the field's response): 4.2 min on 16 vCPUs (AMD EPYC).", "Our DFT code, r²SCAN DFPT Γ-point phonons with their ground state (20 atoms, 175 k-points): 4.8 min on 16 vCPUs (AMD EPYC).", "pydefect, finite-size charge corrections, 24 runs: 3 to 7 s each on 4 vCPUs (AMD EPYC), summing to 97 s.", "Its runs, timed or not, include those on the perfect crystal, and any on an element, but not those behind its hull of competing phases."]}}